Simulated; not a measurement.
{"material": "amorphous SiO₂/largely crystalline HfO₂ with an oxide layer of 75% P and 25% Dy", "family": "dipole layers between amorphous silica and largely crystalline hafnia", "design": {"dopant": "Dy", "codopant": "P", "share": 75}, "added_cations_1e14_per_cm2": {"Dy": 1.81, "P": 5.44}, "method": "Learned potentials made this structure. NEP89 quenched the two films, and PET-MAD relaxed them, and then, with every mass set to 25 u, melted the middle of the stack at 5000 K, held it at 3200 K for 4.5 ps, cooled it to 1400 K in 9 ps and then to 100 K, and relaxed it. r²SCAN in our DFT code at 500 eV (PAW, Γ point, dipole correction) then relaxed it for up to 12 steps, towards 0.12 eV/Å. Atoms tagged 0 stayed where the potentials put them, and those tagged 2 moved as one body. The undoped stacks' and crystalline oxides' values were calculated beforehand in our DFT code, with the same PAW files. A threshold shift is the vacuum step of a blank, which is the same stack with a layer of HfO₂, less this stack's. The learned potential is poor for open 4f shells, so it melted Y in place of Dy, and only the DFT relaxation tells the two apart. There Dy is trivalent, with its 4f electrons held in the core, so their levels are left out of the gap. In trials with P alone, no chain of bonds joined the silica to the hafnia in 3 of 16 cells. The shift of such a cell is that of two separate faces with the oxide between them, and not of a bonded gate stack.", "check_against_measurements": "This method missed its check: for six elements, differences between mean shifts were 0.32 V off, where 0.25 was allowed and predicting no change gives 0.44. That supports a large change's direction, and not its size. The other quantities are unchecked. Measured with Dy alone, in other stacks: about −0.25 V from a 1 nm cap, of which an unknown share reached the interface (Van Elshocht et al., Journal of Vacuum Science and Technology B 27, 209, 2009). No measured shift was compared for P.", "limits": "There is no silicon channel, gate metal or fixed charge, and the layer was put at the interface by hand. The potentials have no explicit long-range electrostatics. PET-MAD's energies favour large dipoles more than r²SCAN's do, so it probably exaggerates differences between layers. The slab's free faces can set its gap. The melt's height is fixed by an assumed volume for each oxide, which the added thickness mostly repeats.", "note": "This is one small glass. Its step scatters from glass to glass by 0.6 to 1.2 V, depending on the layer, so only the mean of many is a prediction. A state's shares are as our DFT code divides it among the atoms, and another division would give other shares.", "caution": "Some of these results are doubtful; see the notes after them.", "zero_of_the_shifts": "The blank only adds HfO₂ to HfO₂, which should shift nothing, yet its vacuum step lies 0.26 ± 0.05 V from that of the stack with no layer, for an unknown cause. So the zero of these shifts is unsure by about that much, and those from the blank were mostly more negative than the measured ones.", "threshold_shift_of_all_cells_V": {"mean": -0.463, "standard_error": 0.103, "cells": 126, "mean_from_the_stack_with_no_layer": -0.189}, "r2SCAN": {"vacuum_step_hafnia_less_silica_eV": -0.118, "slab_gap_eV": 3.397, "highest_filled_state_shares": {"O": 0.96, "Si": 0.0, "Hf": 0.01, "P": 0.03, "Dy": 0.0}, "lowest_empty_state_shares": {"O": 0.69, "Si": 0.31, "Hf": 0.0, "P": 0.01, "Dy": 0.0}, "threshold_shift_V": -0.936, "largest_force_left_eV_per_angstrom": 0.074, "dopants": {"Dy": {"effective_coordination_number": 5.19, "oxygen_bond_angstrom": 2.241, "share_of_its_oxygens_on_Si": 0.0, "share_of_its_oxygens_on_Hf": 0.45}, "P": {"effective_coordination_number": 3.87, "oxygen_bond_angstrom": 1.535, "share_of_its_oxygens_on_Si": 0.27, "share_of_its_oxygens_on_Hf": 0.27}}, "Si_O_Si_bridges": 45, "oxygens_on_one_Si": 6, "O_O_bonds": 0}, "structure_from_the_learned_potentials": {"cell_angstrom": [10.5, 10.5, 30.0], "elements": "O Si O O O Si Si Si Si O O Si O O Si O O Si O O O Si O O O O O Si Si Si O O O O O Si O Si O Si O O O Si Si O O O Si Si O O Si O Si O O O O O O Si O O Si O O O O O O Si Hf O O Hf O Hf O Hf O O Hf O Hf O O O O O Hf Hf Hf O O Hf O O O Hf O Hf O Hf O O O O Hf Hf Hf Hf O Hf O O O Hf O O O O O Hf O Hf O O O O Hf O O O O Hf O O O O O Hf O O P O O O O O O O P P O O O Dy O Dy O O P O O O P O P O", "tags": "00010110100001111010110111100011010001011100000110011110100001100101011122221121112222111111222122112222111122111222211221212211111221112122221111111111111111111111111111", "positions_angstrom": [[9.705, 2.914, 5.274], [5.353, 4.503, 6.685], [2.316, 9.972, 5.799], [7.027, 3.276, 10.432], [0.91, 6.389, 7.615], [9.571, 5.72, 11.979], [4.76, 0.09, 11.868], [0.956, 6.766, 6.016], [1.775, 6.823, 11.631], [6.154, 0.969, 7.881], [7.594, 1.298, 5.712], [10.492, 2.656, 8.425], [0.578, 3.699, 7.329], [7.279, 8.482, 10.384], [3.507, 3.507, 9.823], [1.627, 7.154, 10.06], [1.974, 10.0, 10.253], [9.18, 1.547, 6.051], [5.068, 10.397, 10.273], [6.654, 5.392, 6.306], [3.241, 6.231, 11.962], [1.846, 9.763, 11.866], [1.204, 1.643, 8.802], [9.212, 6.776, 15.986], [7.31, 7.626, 12.961], [4.641, 1.683, 12.243], [8.861, 1.717, 11.663], [7.882, 5.614, 7.311], [3.874, 9.891, 6.336], [2.011, 6.292, 8.8], [9.436, 6.154, 13.584], [6.52, 6.057, 10.09], [5.508, 2.968, 6.168], [5.588, 7.583, 14.852], [10.183, 0.298, 5.701], [0.75, 9.684, 6.264], [4.953, 0.424, 5.633], [7.742, 7.068, 9.708], [9.308, 1.839, 7.649], [4.405, 5.154, 12.136], [9.949, 0.022, 10.012], [4.746, 4.418, 10.668], [0.666, 5.363, 5.192], [6.073, 1.426, 6.315], [3.725, 6.947, 6.498], [9.153, 5.271, 6.467], [5.13, 4.514, 8.306], [2.472, 4.683, 9.259], [8.603, 3.101, 10.868], [10.303, 4.247, 6.008], [4.221, 5.457, 6.04], [9.788, 3.257, 9.749], [0.874, 0.086, 9.221], [8.692, 9.682, 12.22], [6.346, 4.516, 9.526], [3.804, 10.355, 7.9], [0.597, 0.194, 12.346], [2.442, 7.147, 5.562], [4.506, 8.368, 6.261], [0.769, 9.697, 7.898], [0.193, 8.203, 5.799], [7.301, 8.948, 11.959], [6.01, 9.77, 12.443], [7.91, 7.113, 7.962], [4.909, 0.551, 8.85], [7.896, 10.42, 19.777], [7.689, 4.542, 8.532], [4.169, 2.148, 9.195], [3.37, 6.848, 8.094], [3.363, 9.974, 12.378], [9.022, 6.615, 10.702], [9.65, 0.314, 11.59], [0.945, 6.618, 24.369], [0.937, 2.615, 22.801], [0.945, 5.141, 22.985], [4.443, 1.364, 24.381], [0.508, 6.859, 19.236], [9.252, 6.785, 18.135], [2.695, 5.467, 24.801], [1.119, 2.044, 20.753], [4.411, 8.508, 19.165], [10.472, 4.65, 17.97], [6.192, 4.027, 23.275], [6.195, 0.215, 24.808], [0.941, 1.36, 24.381], [7.941, 10.394, 22.987], [6.97, 0.9, 14.54], [1.011, 10.325, 19.772], [5.944, 6.5, 20.582], [7.382, 7.827, 18.505], [1.266, 5.018, 19.859], [4.075, 7.223, 20.668], [7.943, 6.616, 24.372], [4.44, 7.864, 22.794], [0.943, 10.396, 22.98], [8.76, 3.408, 17.476], [2.692, 2.657, 24.756], [7.938, 2.617, 22.796], [6.844, 10.167, 16.797], [7.016, 5.053, 19.703], [6.196, 7.907, 24.749], [7.942, 1.365, 24.38], [4.444, 10.392, 22.992], [2.693, 4.025, 23.28], [5.72, 1.283, 20.72], [7.807, 5.175, 17.831], [1.824, 3.046, 19.138], [7.964, 3.107, 19.375], [6.193, 9.278, 23.277], [9.692, 9.281, 23.266], [7.665, 8.266, 20.437], [4.383, 2.878, 20.595], [3.083, 1.289, 20.858], [4.444, 6.611, 24.376], [2.687, 7.91, 24.746], [9.685, 2.661, 24.757], [7.939, 7.866, 22.786], [0.963, 8.338, 20.551], [2.753, 3.928, 21.218], [9.694, 5.472, 24.799], [4.442, 5.14, 22.986], [5.983, 9.156, 21.187], [9.693, 7.912, 24.736], [4.392, 10.269, 20.278], [4.44, 2.613, 22.796], [2.692, 9.278, 23.272], [9.6, 8.838, 21.135], [4.043, 9.66, 16.588], [10.496, 3.952, 20.928], [2.174, 6.614, 20.983], [7.716, 1.739, 20.783], [9.694, 0.217, 24.797], [6.193, 5.465, 24.8], [8.548, 6.304, 20.12], [5.123, 6.068, 17.372], [9.74, 0.105, 18.872], [2.688, 0.215, 24.8], [6.216, 3.768, 21.186], [7.942, 5.144, 22.984], [0.945, 7.866, 22.783], [6.19, 2.658, 24.75], [9.691, 4.029, 23.28], [9.72, 1.382, 20.698], [1.494, 8.238, 12.336], [4.007, 0.613, 16.985], [0.685, 5.686, 11.928], [2.688, 1.288, 16.696], [2.895, 9.057, 21.165], [9.177, 4.307, 15.422], [3.327, 5.769, 19.086], [2.73, 2.951, 11.21], [2.435, 2.016, 13.583], [6.386, 6.801, 13.896], [4.184, 5.067, 17.99], [8.875, 4.288, 11.94], [10.073, 1.783, 17.698], [7.44, 2.13, 16.706], [5.652, 8.279, 17.164], [3.26, 4.348, 17.03], [1.492, 3.01, 17.059], [4.343, 0.77, 18.501], [5.046, 4.044, 18.873], [6.694, 0.956, 15.981], [5.628, 5.895, 12.879], [9.764, 8.773, 18.2], [4.018, 3.918, 13.106], [8.87, 5.713, 14.972], [5.119, 1.424, 16.21], [3.367, 2.561, 12.614], [7.285, 5.757, 14.66]]}, "structure_after_r2SCAN": {"cell_angstrom": [10.5, 10.5, 30.0], "elements": "O Si O O O Si Si Si Si O O Si O O Si O O Si O O O Si O O O O O Si Si Si O O O O O Si O Si O Si O O O Si Si O O O Si Si O O Si O Si O O O O O O Si O O Si O O O O O O Si Hf O O Hf O Hf O Hf O O Hf O Hf O O O O O Hf Hf Hf O O Hf O O O Hf O Hf O Hf O O O O Hf Hf Hf Hf O Hf O O O Hf O O O O O Hf O Hf O O O O Hf O O O O Hf O O O O O Hf O O P O O O O O O O P P O O O Dy O Dy O O P O O O P O P O", "tags": "00010110100001111010110111100011010001011100000110011110100001100101011122221121112222111111222122112222111122111222211221212211111221112122221111111111111111111111111111", "positions_angstrom": [[9.705, 2.914, 5.274], [5.353, 4.503, 6.685], [2.316, 9.972, 5.799], [7.01, 3.267, 10.408], [0.91, 6.389, 7.615], [9.575, 5.771, 11.814], [4.715, 0.112, 11.877], [0.956, 6.766, 6.016], [1.763, 6.827, 11.594], [6.154, 0.969, 7.881], [7.594, 1.298, 5.712], [10.492, 2.656, 8.425], [0.578, 3.699, 7.329], [7.247, 8.551, 10.267], [3.509, 3.512, 9.771], [1.639, 7.196, 10.029], [1.958, 10.005, 10.267], [9.18, 1.547, 6.051], [5.025, 10.412, 10.277], [6.654, 5.392, 6.306], [3.234, 6.25, 11.916], [1.816, 9.751, 11.882], [1.204, 1.643, 8.802], [9.252, 7.069, 15.657], [7.211, 7.605, 12.704], [4.527, 1.7, 12.202], [8.877, 1.751, 11.651], [7.882, 5.614, 7.311], [3.874, 9.891, 6.336], [2.011, 6.292, 8.8], [9.4, 6.391, 13.322], [6.516, 6.078, 10.07], [5.508, 2.968, 6.168], [5.489, 7.712, 14.565], [10.183, 0.298, 5.701], [0.75, 9.684, 6.264], [4.953, 0.424, 5.633], [7.715, 7.112, 9.658], [9.308, 1.839, 7.649], [4.354, 5.13, 12.108], [9.937, 0.048, 9.996], [4.732, 4.407, 10.644], [0.666, 5.363, 5.192], [6.073, 1.426, 6.315], [3.725, 6.947, 6.498], [9.153, 5.271, 6.467], [5.13, 4.514, 8.306], [2.47, 4.691, 9.216], [8.588, 3.119, 10.853], [10.303, 4.247, 6.008], [4.221, 5.457, 6.04], [9.781, 3.273, 9.731], [0.869, 0.088, 9.227], [8.647, 9.701, 12.157], [6.345, 4.526, 9.53], [3.804, 10.355, 7.9], [0.558, 0.167, 12.349], [2.442, 7.147, 5.562], [4.506, 8.368, 6.261], [0.769, 9.697, 7.898], [0.193, 8.203, 5.799], [7.252, 9.003, 11.847], [5.999, 9.826, 12.416], [7.91, 7.113, 7.962], [4.909, 0.551, 8.85], [7.713, 10.793, 19.333], [7.689, 4.542, 8.532], [4.168, 2.153, 9.147], [3.37, 6.848, 8.094], [3.339, 9.947, 12.386], [9.047, 6.671, 10.552], [9.632, 0.332, 11.579], [0.776, 7.026, 23.921], [0.768, 3.024, 22.353], [0.776, 5.549, 22.537], [4.274, 1.772, 23.934], [0.337, 7.241, 18.86], [9.112, 7.15, 17.773], [2.525, 5.876, 24.354], [0.95, 2.412, 20.326], [4.236, 8.886, 18.712], [10.296, 5.02, 17.633], [6.023, 4.435, 22.827], [6.026, 0.624, 24.36], [0.772, 1.769, 23.933], [7.772, 10.803, 22.539], [6.804, 1.454, 14.078], [0.86, 10.706, 19.344], [5.756, 6.896, 20.132], [7.198, 8.202, 18.07], [1.089, 5.389, 19.455], [3.899, 7.618, 20.244], [7.774, 7.025, 23.924], [4.27, 8.273, 22.346], [0.774, 10.804, 22.532], [8.576, 3.732, 17.134], [2.522, 3.066, 24.308], [7.769, 3.025, 22.348], [6.618, 10.536, 16.229], [6.822, 5.458, 19.258], [6.026, 8.315, 24.301], [7.773, 1.774, 23.932], [4.275, 10.8, 22.545], [2.524, 4.434, 22.832], [5.548, 1.681, 20.249], [7.659, 5.542, 17.4], [1.634, 3.414, 18.709], [7.775, 3.492, 18.988], [6.024, 9.687, 22.829], [9.523, 9.69, 22.818], [7.485, 8.675, 19.996], [4.217, 3.278, 20.18], [2.922, 1.678, 20.394], [4.274, 7.02, 23.929], [2.518, 8.318, 24.299], [9.516, 3.07, 24.31], [7.77, 8.275, 22.339], [0.807, 8.729, 20.137], [2.574, 4.316, 20.768], [9.525, 5.88, 24.351], [4.273, 5.549, 22.538], [5.797, 9.549, 20.737], [9.524, 8.32, 24.289], [4.22, 10.663, 19.814], [4.27, 3.021, 22.348], [2.522, 9.686, 22.824], [9.436, 9.247, 20.685], [3.83, 10.021, 16.072], [10.306, 4.332, 20.515], [2.02, 6.999, 20.575], [7.542, 2.1, 20.372], [9.525, 0.626, 24.349], [6.024, 5.874, 24.352], [8.355, 6.691, 19.706], [4.956, 6.421, 16.971], [9.579, 0.465, 18.461], [2.519, 0.623, 24.352], [6.028, 4.187, 20.747], [7.773, 5.552, 22.536], [0.776, 8.274, 22.335], [6.021, 3.066, 24.303], [9.522, 4.437, 22.833], [9.544, 1.747, 20.254], [1.456, 8.219, 12.323], [3.802, 0.962, 16.513], [0.688, 5.651, 11.797], [2.473, 1.646, 16.311], [2.744, 9.45, 20.718], [9.267, 4.553, 15.12], [3.132, 6.141, 18.643], [2.675, 2.968, 11.114], [2.251, 2.033, 13.442], [6.325, 6.853, 13.724], [3.989, 5.429, 17.562], [8.839, 4.363, 11.856], [9.904, 2.147, 17.288], [7.202, 2.509, 16.334], [5.443, 8.656, 16.781], [3.074, 4.718, 16.584], [1.282, 3.39, 16.641], [4.217, 1.086, 18.007], [4.841, 4.396, 18.433], [6.48, 1.382, 15.514], [5.608, 5.803, 12.83], [9.585, 9.145, 17.791], [3.877, 3.92, 13.062], [8.893, 5.954, 14.725], [4.885, 1.794, 15.703], [3.248, 2.571, 12.538], [7.297, 5.931, 14.53]]}, "notes_on_the_results": {"known_limit": "Where our DFT code holds a lanthanide's 4f shell in the core, it uses pslibrary's PAW files with an added f projector. That projector was set by agreement with VASP, so a repeat in VASP isn't wholly independent. "}, "run_times": ["melt and quench of 2 cells with the learned potential PET-MAD, 64 runs (170 atoms): 3,767 to 6,128 s each on 4 vCPUs (AMD EPYC).", "r²SCAN relaxation in our DFT code, 128 runs (170 atoms): 126 to 942 s each on 16 vCPUs (AMD EPYC, Intel Xeon).", "HSE06 single point in our DFT code, 4 runs (170 atoms): 458 to 932 s each on 16 vCPUs (AMD EPYC, Intel Xeon)."]}